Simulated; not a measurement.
{"formula": "BaY2O4", "space_group": "Fd-3m", "property": "effective masses", "method": {"name": "r²SCAN without spin–orbit coupling or phonons, as the bare bands' conductivity masses, averaged over each edge's carriers at 300 K", "program": "The DFT code and BoltzTraP2 26.3.1", "known_error": "In our tests against HSE06 with spin–orbit coupling, r²SCAN's mean masses were 8% off for the electrons of 12 semiconductors and 13% off for the holes of nine, which were mostly too light."}, "notes": ["The distance to the next band is the least at one k-point, among the states within 0.1 eV of the edge.", "The remaining notes are on the crystal's structure and ground state.", "The gap in r²SCAN is typically 20 to 30% too narrow, by our tests."], "caution": "The crystal's structure or ground state is in some doubt; see the notes after the results.", "values": {"electron_mass_mₑ": 0.49, "electron_density_of_states_mass_mₑ": 0.48, "effective_density_of_conduction_states_at_300_K_per_cm3": 8.4e+18, "conduction_bottom_at": "Γ", "distance_to_the_next_conduction_band_eV": 0.44, "hole_mass_mₑ": 1.6, "hole_density_of_states_mass_mₑ": 5.2, "effective_density_of_valence_states_at_300_K_per_cm3": 3e+20, "valence_top_at": "X", "distance_to_the_next_valence_band_eV": 0.0}, "structure": {"origin_choice": 2, "cell": {"a": 9.956}, "sites": [["Ba", "8a", 0.125, 0.125, 0.125], ["Y", "16d", 0.5, 0.5, 0.5], ["O", "32e", 0.2706, 0.2706, 0.2706]], "relaxed_in": "r²SCAN", "starting_structure": "a calculated one from the Open Quantum Materials Database"}, "ground_state": {"method": "r²SCAN", "program": "dft", "energy_above_hull_meV_per_atom": 31, "magnetic_order": "none"}, "notes_on_the_results": {"notes": ["Two bands meet at the valence top.", "The remaining notes are on the crystal's structure and ground state.", "The crystal lies 31 meV per atom above another structure of this formula, one from the Materials Project in space group Pnma."]}, "run_times": {"this_property": ["r²SCAN single point with band energies, 2 runs (14 atoms, 4×4×4 k-mesh): 7 s (bands at 2 k-points) and 8 s (bands at 16 k-points) on 4 vCPUs.", "r²SCAN single point with band energies, 4 runs (14 atoms, 4×4×4 k-mesh): from 6 s (bands at 96 k-points) to 13 s (bands at 320 k-points) on 16 vCPUs (AMD EPYC), summing to 40 s.", "BoltzTraP2, band interpolation and Boltzmann transport (14 atoms, 8 bands, 224 irreducible k-points): 10 s on 4 vCPUs (AMD EPYC).", "Together these used 12 vCPU-minutes."]}}